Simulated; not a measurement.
{"formula": "SnTe3O8", "space_group": "Ia-3", "property": "Bader charges", "method": {"name": "r²SCAN, with Bader's analysis of the density", "program": "our DFT code", "known_error": "In our tests on over 100 crystals, our DFT code's and VASP's mean charges of an element differed by 0.01 e in the median, and by about 0.3 e at most, in perchlorates, where our DFT code's match a calculation with all the electrons."}, "notes": ["A Bader charge is not an oxidation state: in a salt it's usually smaller, and in an alloy it also counts how the atoms share the space.", "Our own script averages the atoms' charges, and gives any maximum of the density on a bond between two like atoms of a non-metal or metalloid to those atoms.", "The values leave out spin–orbit coupling.", "The remaining notes are on the crystal's structure and ground state.", "The gap in r²SCAN is typically 20 to 30% too narrow, by our tests."], "values": {"mean_charges_e": {"Sn": 2.67, "Te": 2.45, "O": -1.25}, "mean_basin_volumes_Å3": {"Sn": 9.7, "Te": 17.7, "O": 14.4}}, "structure": {"cell": {"a": 11.256}, "sites": [["Sn", "8a", 0, 0, 0], ["Te", "24d", 0.2024, 0, 0.25], ["O", "16c", 0.1662, 0.1662, 0.1662], ["O", "48e", 0.0674, 0.1391, 0.5966]], "relaxed_in": "r²SCAN", "starting_structure": "a measured one from the Crystallography Open Database"}, "ground_state": {"method": "r²SCAN", "program": "our DFT code", "energy_above_hull_meV_per_atom": 0, "magnetic_order": "none"}, "run_times": {"this_property": ["Our DFT code, r²SCAN single point with Bader charges (48 atoms, 4×4×4 k-mesh): 22 s on 16 vCPUs (AMD EPYC)."]}}